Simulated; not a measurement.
{"formula": "Y4GePSe2", "space_group": "P2/m", "property": "Bader charges", "method": {"name": "r²SCAN, with Bader's analysis of the density", "program": "our DFT code", "known_error": "In our tests on over 100 crystals, our DFT code's and VASP's mean charges of an element differed by 0.01 e in the median, and by about 0.3 e at most, in perchlorates, where our DFT code's match a calculation with all the electrons."}, "notes": ["A Bader charge is not an oxidation state: in a salt it's usually smaller, and in an alloy it also counts how the atoms share the space.", "Our own script averages the atoms' charges, and gives any maximum of the density on a bond between two like atoms of a non-metal or metalloid to those atoms.", "Electrons between the atoms, as in an electride, count as an atom's unless the density has a maximum there."], "values": {"mean_charges_e": {"Y": 1.78, "Ge": -2.12, "P": -2.01, "Se": -1.5}, "mean_basin_volumes_Å3": {"Y": 15.8, "Ge": 33.6, "P": 31.6, "Se": 32.8}}, "structure": {"cell": {"a": 7.068, "b": 4.082, "c": 7.126, "beta": 109.32}, "sites": [["Y", "2m", 0.257, 0, 0.7687], ["Y", "2n", 0.2456, 0.5, 0.2342], ["Ge", "1a", 0, 0, 0], ["P", "1e", 0.5, 0.5, 0], ["Se", "1f", 0, 0.5, 0.5], ["Se", "1g", 0.5, 0, 0.5]], "relaxed_in": "r²SCAN", "starting_structure": "a calculated one from the Alexandria database"}, "ground_state": {"method": "r²SCAN", "program": "our DFT code", "energy_above_hull_meV_per_atom": 0, "magnetic_order": "none"}, "run_times": {"this_property": ["Our DFT code, r²SCAN single point with Bader charges (8 atoms, 432 k-points): 21 s on 16 vCPUs (AMD EPYC)."]}}